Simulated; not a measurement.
{"formula": "Ba2CeSnO6", "space_group": "Fm-3m", "property": "electric field gradients and quadrupole couplings", "method": {"name": "r²SCAN", "program": "dft", "known_error": "In our tests on 74 crystals, 83 quadrupole couplings of various elements lay typically 10% from the measured ones, and within 25% four times in five, though small ones can be far off."}, "notes": ["The gradients are for atoms at rest. Vzz is the tensor's principal value of largest size. A coupling is the size of eQVzz/h, for the isotope's tabulated quadrupole moment Q (Stone, IAEA, INDC(NDS)-0833, 2021).", "Spin–orbit coupling is left out, which can move the gradients at and beside Ce and Sn. In our tests it moved some heavy elements' by next to nothing, and Bi's in Bi₂Se₃ by over half.", "The remaining notes are on the crystal's structure and ground state.", "The gap in r²SCAN is typically 20 to 30% too narrow, by our tests."], "values": {"sites": {"Ba": {"Vzz_1e21_V_per_m2": 0.0}, "Ce": {"Vzz_1e21_V_per_m2": 0.0}, "Sn": {"Vzz_1e21_V_per_m2": 0.0}, "O": {"Vzz_1e21_V_per_m2": 3.88, "asymmetry": 0.0, "Vzz_axis": "along ⟨100⟩ (along its bonds to Ce and Sn)", "isotope": "17O", "quadrupole_coupling_size_MHz": 2.4, "highest_NQR_line_MHz": 0.721}}}, "structure": {"cell": {"a": 8.571}, "sites": [["Ba", "8c", 0.25, 0.25, 0.25], ["Ce", "4a", 0, 0, 0], ["Sn", "4b", 0.5, 0.5, 0.5], ["O", "24e", 0.259, 0, 0]], "relaxed_in": "r²SCAN", "starting_structure": "a calculated one from the Alexandria database"}, "ground_state": {"method": "r²SCAN", "program": "dft", "energy_above_hull_meV_per_atom": 0, "magnetic_order": "none"}, "notes_on_the_results": {"notes": ["Among the atoms of O, Vzz lies along 3 different directions.", "By Löwdin's projections, O's p orbital along the axis of Vzz holds 1.56 electrons, and the two across it 1.71 each on average. These counts move charge from anions to cations, so they compare only between sites with like neighbours, and to about 0.03 electron. In our tests an imbalance of under 0.2 electron followed the gradient poorly."]}, "run_times": {"this_property": ["r²SCAN single point with electric field gradients (10 atoms, 6×6×6 k-mesh): 6 s on 4 vCPUs (Intel Xeon).", "r²SCAN single point (10 atoms, 6×6×6 k-mesh): 7 s on 4 vCPUs (Intel Xeon).", "Together these used 52 vCPU-seconds."]}}